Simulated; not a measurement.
{"property": "hyperfine couplings of a paramagnetic defect, as ESR and ENDOR would see them", "host": "zinc-blende GaAs", "formula": "GaAs", "defect": "Na on a site of Ga", "symbol": "Na_Ga", "charge": -1, "spin_S": "1/2", "method": "Every coupling is calculated by DFT, and not measured, in the plane-wave PAW program VASP 6.6.1 (a patched build), with the tensors as in Szász, Hornos, Marsman and Gali (Phys. Rev. B 88, 075202). Each is under its method's name: the screened hybrid HSE06; DD-PBE0, an unscreened hybrid with a share of 1/ε∞ = 0.086 of exact exchange (with ε∞ from r²SCAN in our DFT code); the meta-GGA r²SCAN; or the GGA PBEsol. With less exact exchange a trapped carrier tends to spread further. The cell has 216 sites, on r²SCAN's lattice from our DFT code, with one mean-value k-point, a cutoff of 400 eV and the PAW files As_GW, Ga_GW and Na_pv. The starting structure and the spin came from an earlier search over sites, shapes and spins, in r²SCAN and HSE06 in our DFT code. HSE06 relaxed it at that spin, aiming at forces under 0.05 eV/Å. Each method was then made self-consistent at that one structure and spin, from HSE06's orbitals. To show the one k-point's error, which is probably smaller in the hybrids, PBEsol was also run on a 2×2×2 Monkhorst–Pack mesh. It leaves out the frozen core's polarisation at As, Ga and Na. No quadrupole coupling is given for Ga, as the field gradient there depends too much on the PAW file or on spin–orbit coupling. The calculation is scalar-relativistic, with no spin–orbit coupling, and so has no g shift and no orbital term. It has no vibrations either. Nuclear spins, moments and abundances are from EasySpin's table, after Stone (IAEA INDC(NDS)-0658 and 0650).", "lab_check": "For nuclei other than transition-metal guests' own, the method passed its check against 73 measured couplings of 45 centres: HSE06's median error in a coupling's size was 7%, with 65 within 30%. DD-PBE0's was 7%, r²SCAN's 10% and PBEsol's 19%. HSE06's median error in 16 measured quadrupole couplings' sizes was 8%, and 58 of 71 centres had the point group of their source's model. Signs weren't checked, and many of the measured values were read from abstracts or from others' tables. Another 8 measured centres have no finished calculation.", "known_error": "In tests in HSE06 on a few centres, the largest coupling of the atom with the most spin changed by up to 7% in a cell twice as large (5 centres, in SiC, AlN, Si₃N₄ and HfO₂), by up to 3% with a higher cutoff and finer grids (9 centres), and by under 1% when relaxed further (10). In the first two of those tests, weaker couplings changed by up to 11% and 6%. All of those were at the Γ point. For five more centres in smaller cells of InGaZnO₄, In₂O₃ and ZnO, three of them at a mean-value point, the higher cutoff and finer grids changed none by over 4%. In narrower gaps the spin reaches further, and the errors are larger: for Se⁺ in Si, in PBEsol, 512 sites on a mesh changed the nearest Si's coupling by about 20%, and a weaker one by over a factor of two. Each PAW file was tested on a few small radicals or free ions, against all-electron X2C in PySCF in the same functional, with the coupling's operator by our own code. Each isotope below has VASP's error in a for the worst test with s-like spin, and for the worst with pure p or d spin, whose a comes from polarisation alone, where there was such a test. Those errors are percentages of the all-electron HSE06 value, and a positive one lies on the side away from zero. With p or d spin, much of r²SCAN's and PBEsol's difference from HSE06 in a is this error in the core's treatment, so b and the atoms' spins compare the functionals more fairly. The field gradients weren't tested in that way. Quadrupole couplings of B, Zn, Ga, Ge and In may be somewhat off. Searching 47 defects again, with three times the random moves, found a state that was over 0.1 eV lower at 5 of their 154 stable charges (3%), all in oxides.", "definitions": "Couplings are for H = S·A·I, with the state's whole spin S, and include the sign of the isotope's magnetic moment. The isotropic part a is the contact term. The axial part b is half of the dipolar principal value of largest size, so an axial tensor has a + 2b along its axis and a − b across it. At g = 2, 28.0 MHz splits a line by 1 mT. Vzz is the electric field gradient's principal value of largest size, and η is |Vxx − Vyy|/|Vzz|. In the methods other than HSE06, b and Vzz are from the principal values whose axes lie nearest to HSE06's. An atom's spin is the net spin, in electrons, of all the space that is nearer to it than to any other atom, so a vacancy's is shared among its neighbours. The parts by angular momentum are those within its PAW sphere, which misses much of a diffuse orbital and can take in some of a neighbour's. Places are in Å from the defect's middle. They and the axes are in the Cartesian frame of the primitive cell below. A small v is a vacancy.", "notes": ["In PBEsol on the mesh a level is partly filled, or a filled one lies above an empty one, so there the state isn't a gapped ground state at this spin."], "structure_in_HSE06": {"in_words": "One Na lies 0.37 Å from a 4-fold site of Ga, with 4 As at 2.65 to 2.68 Å.", "atoms_as_element_x_y_z_spin": ["Na 0.00 0.00 0.00 0.07", "As -1.67 -1.23 1.65 0.01", "As 1.24 1.67 1.65 0.01", "As -1.66 1.66 -1.24 0.01", "As 1.55 -1.54 -1.56 0.56"]}, "spin_on_all_atoms_by_element": {"HSE06": {"As": 0.88, "Ga": 0.05, "Na": 0.07}, "DD-PBE0": {"As": 0.86, "Ga": 0.08, "Na": 0.06}, "r²SCAN": {"As": 0.88, "Ga": 0.06, "Na": 0.06}, "PBEsol": {"As": 0.84, "Ga": 0.11, "Na": 0.05}, "PBEsol on the mesh": {"As": 0.83, "Ga": 0.12, "Na": 0.05}}, "isotopes": {"²³Na": {"I": "3/2", "γ/2π_MHz/T": 11.269, "Q_barn": 0.104, "natural_abundance_percent": 100.0, "tests_on_radicals": {"with s-like spin": {"all_electron_a_in_HSE06_MHz": 877, "VASP's_error_percent": {"HSE06": -3, "r²SCAN": -13, "PBEsol": -3}}}}, "⁷⁵As": {"I": "3/2", "γ/2π_MHz/T": 7.315, "Q_barn": 0.314, "natural_abundance_percent": 100.0, "tests_on_radicals": {"with s-like spin": {"all_electron_a_in_HSE06_MHz": 1127, "VASP's_error_percent": {"HSE06": 2, "r²SCAN": -3, "PBEsol": 3}}, "with pure p spin": {"all_electron_a_in_HSE06_MHz": -25.0, "VASP's_error_percent": {"HSE06": 43, "r²SCAN": 218, "PBEsol": -30}}, "VASP's_error_in_b_in_HSE06_percent": 1}}, "⁶⁹Ga": {"I": "3/2", "γ/2π_MHz/T": 10.248, "Q_barn": 0.171, "natural_abundance_percent": 60.108, "tests_on_radicals": {"with s-like spin": {"all_electron_a_in_HSE06_MHz": 1783, "VASP's_error_percent": {"HSE06": 1, "r²SCAN": -4, "PBEsol": 1}}, "with pure p spin": {"all_electron_a_in_HSE06_MHz": -310, "VASP's_error_percent": {"HSE06": 6, "r²SCAN": 39, "PBEsol": 2}}, "VASP's_error_in_b_in_HSE06_percent": 3}}}, "about_the_shells": "No symmetry was imposed on the runs. The approximate point group has those of the crystal's operations that keep the nearby atoms within 0.07 Å (0.2 Å in a flexible network, if its bonds match), and the main spins and their couplings within 15%, in HSE06 or on a mesh if one was run. Spins and tensors are averaged over it, since the supercell and its k-point often have less symmetry than the defect. Where they split like nuclei by more than that, the group found is too low. A shell is the nuclei of one element that lie about as far from the defect's middle and whose principal values match within about 5% of the largest, by symmetry or by chance. Its values are their mean, and its place, neighbours and axis are those of one of them. Only the defect's own atoms, those with the most spin and the most strongly coupled are given, and none that lies nearly as close to the defect's image in the next cell. The values are for one frozen structure, whose spin can be gathered on fewer atoms than ESR finds. A real centre that hops or tunnels between like distortions shows their average, and one on another of the host's sites may differ.", "approximate_point_group": "C3v", "shells": [{"nucleus": "²³Na", "count": 1, "role": "the defect's own", "place_Å": "0.00 0.00 0.00", "from_the_nearest_atom_with_the_most_spin_Å": 2.68, "neighbours": "4 As at 2.65 to 2.68 Å", "spin_on_each_atom": {"HSE06": 0.07, "DD-PBE0": 0.06, "r²SCAN": 0.063, "PBEsol": 0.051, "PBEsol on the mesh": 0.051}, "spin_in_its_sphere_in_HSE06": {"s": 0.002, "p": 0.01}, "isotropic_a_MHz": {"HSE06": 15.9, "DD-PBE0": 9.52, "r²SCAN": 11.8, "PBEsol": 8.35, "PBEsol on the mesh": 9.84}, "axial_b_MHz": {"HSE06": 9.04, "DD-PBE0": 7.97, "r²SCAN": 8.46, "PBEsol": 6.66, "PBEsol on the mesh": 5.91}, "principal_values_in_HSE06_MHz": [34.0, 6.85, 6.85], "axis_of_b_in_HSE06": "-0.58 0.58 0.58", "quadrupole_coupling_eQVzz/h_MHz": {"HSE06": 1.38, "DD-PBE0": 0.79, "r²SCAN": 0.94, "PBEsol": 0.32, "PBEsol on the mesh": 0.1}, "η_in_HSE06": 0.0}, {"nucleus": "⁷⁵As", "count": 1, "role": "the one with the most spin in HSE06", "caution": "Some of these results are doubtful; see the notes after them.", "place_Å": "1.55 -1.54 -1.56", "neighbours": "3 Ga at 2.44 Å and 1 Na at 2.68 Å", "spin_on_each_atom": {"HSE06": 0.556, "DD-PBE0": 0.456, "r²SCAN": 0.49, "PBEsol": 0.367, "PBEsol on the mesh": 0.34}, "spin_in_its_sphere_in_HSE06": {"s": 0.009, "p": 0.297}, "isotropic_a_MHz": {"HSE06": 72.5, "DD-PBE0": 32.1, "r²SCAN": 91.0, "PBEsol": 41.6, "PBEsol on the mesh": 35.2}, "axial_b_MHz": {"HSE06": 197, "DD-PBE0": 163, "r²SCAN": 175, "PBEsol": 131, "PBEsol on the mesh": 120}, "principal_values_in_HSE06_MHz": [467, -125, -125], "axis_of_b_in_HSE06": "-0.58 0.58 0.58", "quadrupole_coupling_eQVzz/h_MHz": {"HSE06": 81.0, "DD-PBE0": 35.6, "r²SCAN": 42.4, "PBEsol": -1.23, "PBEsol on the mesh": -11.4}, "η_in_HSE06": 0.0, "notes_on_the_results": {"caution": ["Between the one k-point and the mesh, PBEsol differs by over a third in this shell's quadrupole coupling, so every method is rough there."]}}, {"nucleus": "⁷⁵As", "count": 3, "place_Å": "4.08 -1.20 -4.09", "from_the_nearest_atom_with_the_most_spin_Å": 3.59, "neighbours": "4 Ga at 2.45 to 2.46 Å", "spin_on_each_atom": {"HSE06": 0.047, "DD-PBE0": 0.048, "r²SCAN": 0.046, "PBEsol": 0.044, "PBEsol on the mesh": 0.039}, "spin_in_its_sphere_in_HSE06": {"s": 0.002, "p": 0.027, "d": 0.001}, "isotropic_a_MHz": {"HSE06": 32.5, "DD-PBE0": 23.8, "r²SCAN": 34.4, "PBEsol": 23.7, "PBEsol on the mesh": 22.8}, "axial_b_MHz": {"HSE06": 18.9, "DD-PBE0": 18.7, "r²SCAN": 18.9, "PBEsol": 17.0, "PBEsol on the mesh": 14.8}, "principal_values_in_HSE06_MHz": [70.2, 14.5, 12.8], "axis_of_b_in_HSE06": "-0.66 0.34 0.66", "quadrupole_coupling_eQVzz/h_MHz": {"HSE06": 7.46, "DD-PBE0": 6.53, "r²SCAN": 6.43, "PBEsol": 4.8, "PBEsol on the mesh": 4.94}, "η_in_HSE06": 0.37}, {"nucleus": "⁶⁹Ga", "count": 3, "place_Å": "2.69 -2.69 0.26", "from_the_nearest_atom_with_the_most_spin_Å": 2.44, "neighbours": "4 As at 2.44 to 2.46 Å", "spin_on_each_atom": {"HSE06": -0.001, "DD-PBE0": 0.003, "r²SCAN": -0.001, "PBEsol": 0.006, "PBEsol on the mesh": 0.005}, "spin_in_its_sphere_in_HSE06": {"s": -0.004, "p": -0.011, "d": 0.01}, "isotropic_a_MHz": {"HSE06": -55.3, "DD-PBE0": -41.5, "r²SCAN": -36.7, "PBEsol": -28.2, "PBEsol on the mesh": -26.6}, "axial_b_MHz": {"HSE06": -2.13, "DD-PBE0": -1.82, "r²SCAN": -2.36, "PBEsol": -1.48, "PBEsol on the mesh": -1.23}, "principal_values_in_HSE06_MHz": [-59.5, -53.5, -52.7], "axis_of_b_in_HSE06": "0.33 -0.33 0.88"}, {"nucleus": "⁶⁹Ga", "count": 3, "place_Å": "5.49 0.23 -5.49", "from_the_nearest_atom_with_the_most_spin_Å": 5.84, "neighbours": "4 As at 2.44 to 2.45 Å", "spin_on_each_atom": {"HSE06": 0.013, "DD-PBE0": 0.012, "r²SCAN": 0.013, "PBEsol": 0.011, "PBEsol on the mesh": 0.011}, "spin_in_its_sphere_in_HSE06": {"s": 0.001, "p": 0.01, "d": 0.002}, "isotropic_a_MHz": {"HSE06": 13.0, "DD-PBE0": 11.8, "r²SCAN": 13.5, "PBEsol": 14.6, "PBEsol on the mesh": 14.1}, "axial_b_MHz": {"HSE06": 4.54, "DD-PBE0": 4.22, "r²SCAN": 4.47, "PBEsol": 3.72, "PBEsol on the mesh": 3.4}, "principal_values_in_HSE06_MHz": [22.1, 8.77, 8.16], "axis_of_b_in_HSE06": "-0.59 -0.56 0.59"}, {"nucleus": "⁷⁵As", "count": 3, "place_Å": "-1.67 -1.23 1.65", "from_the_nearest_atom_with_the_most_spin_Å": 4.55, "neighbours": "3 Ga at 2.40 to 2.41 Å and 1 Na at 2.65 Å", "spin_on_each_atom": {"HSE06": 0.015, "DD-PBE0": 0.019, "r²SCAN": 0.018, "PBEsol": 0.021, "PBEsol on the mesh": 0.028}, "spin_in_its_sphere_in_HSE06": {"p": 0.009}, "isotropic_a_MHz": {"HSE06": 8.65, "DD-PBE0": 5.75, "r²SCAN": 9.74, "PBEsol": 5.32, "PBEsol on the mesh": 9.55}, "axial_b_MHz": {"HSE06": 5.58, "DD-PBE0": 6.89, "r²SCAN": 6.65, "PBEsol": 7.42, "PBEsol on the mesh": 8.32}, "principal_values_in_HSE06_MHz": [19.8, 3.23, 2.93], "axis_of_b_in_HSE06": "-0.70 -0.17 0.70", "quadrupole_coupling_eQVzz/h_MHz": {"HSE06": -121, "DD-PBE0": -116, "r²SCAN": -120, "PBEsol": -110, "PBEsol on the mesh": -108}, "η_in_HSE06": 0.04}, {"nucleus": "⁶⁹Ga", "count": 3, "place_Å": "2.62 -5.46 -2.62", "from_the_nearest_atom_with_the_most_spin_Å": 4.2, "neighbours": "4 As at 2.45 to 2.46 Å", "spin_on_each_atom": {"HSE06": -0.002, "DD-PBE0": -0.001, "r²SCAN": -0.002, "PBEsol": 0.0, "PBEsol on the mesh": 0.0}, "spin_in_its_sphere_in_HSE06": {"s": -0.001, "p": -0.002, "d": 0.001}, "isotropic_a_MHz": {"HSE06": -8.3, "DD-PBE0": -7.45, "r²SCAN": -6.25, "PBEsol": -5.77, "PBEsol on the mesh": -5.48}, "axial_b_MHz": {"HSE06": -0.35, "DD-PBE0": -0.33, "r²SCAN": -0.47, "PBEsol": -0.32, "PBEsol on the mesh": -0.27}, "principal_values_in_HSE06_MHz": [-9.0, -8.19, -7.72], "axis_of_b_in_HSE06": "0.71 0.00 0.71"}, {"nucleus": "⁶⁹Ga", "count": 3, "place_Å": "-3.04 0.18 3.03", "from_the_nearest_atom_with_the_most_spin_Å": 6.71, "neighbours": "4 As at 2.41 to 2.47 Å", "spin_on_each_atom": {"HSE06": 0.004, "DD-PBE0": 0.005, "r²SCAN": 0.004, "PBEsol": 0.005, "PBEsol on the mesh": 0.005}, "spin_in_its_sphere_in_HSE06": {"p": 0.004}, "isotropic_a_MHz": {"HSE06": 1.93, "DD-PBE0": 0.74, "r²SCAN": 1.49, "PBEsol": 1.5, "PBEsol on the mesh": 1.54}, "axial_b_MHz": {"HSE06": 1.45, "DD-PBE0": 1.76, "r²SCAN": 1.7, "PBEsol": 1.9, "PBEsol on the mesh": 1.5}, "principal_values_in_HSE06_MHz": [4.83, 0.5, 0.46], "axis_of_b_in_HSE06": "-0.59 0.56 0.59"}], "agreement_between_methods": {"about": "Each is against HSE06. The overlap is 1 − Σ|s − s′|/Σ(|s| + |s′|) over all atoms, and is 1 where their spins are the same. The counts and the mean are over the shells above that have a principal value of 5 MHz or more in HSE06, and the mean is of the changes' sizes, in the principal value whose axis lies nearest to that of HSE06's largest.", "DD-PBE0": {"overlap_of_the_atoms'_spins": 0.89, "shells_with_the_same_sign_of_a": "7 of 7", "same_strongest_shell": true, "mean_change_in_the_largest_principal_value_percent": 15}, "r²SCAN": {"overlap_of_the_atoms'_spins": 0.92, "shells_with_the_same_sign_of_a": "7 of 7", "same_strongest_shell": true, "mean_change_in_the_largest_principal_value_percent": 13}, "PBEsol": {"overlap_of_the_atoms'_spins": 0.78, "shells_with_the_same_sign_of_a": "7 of 7", "same_strongest_shell": true, "mean_change_in_the_largest_principal_value_percent": 24}}, "host_crystal": {"space_group": "F-43m", "primitive_cell_Å": ["2.8340 -2.8341 0.0000", "-2.8340 0.0000 -2.8340", "2.8340 2.8341 0.0000"], "supercell_matrix": [[3, 6, 3], [3, 0, 3], [3, 0, -3]], "nearest_image_Å": 17}, "run_times": ["a rough start in PBEsol or PBEsol+U, an HSE06 relaxation, and the couplings in HSE06 and then in the three other methods, and in PBEsol on a mesh, in VASP (216 atoms): 8,462 s on 32 vCPUs (AMD EPYC)."]}